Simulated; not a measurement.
{"formula": "PuNiC2", "space_group": "Amm2", "property": "magnetic ground state among collinear orders", "method": {"name": "r²SCAN", "program": "dft", "known_error": "On compounds of Ce, Yb and the actinides in our tests, it told rightly whether a magnet has a net moment or is an antiferromagnet in 29 of 41, and gave moments to 30 of 43 that have no magnetic order."}, "notes": ["The moments are spins alone, and a site's is that within a sphere whose radius is about 0.4 of its atom's shortest bond.", "The values with spin–orbit coupling rest on a further run, with no atom moved and the spins started along c. All the others leave it out.", "A partly filled 5f shell has several states in r²SCAN, and a calculation can end in one that is up to 0.1 eV per atom above the lowest, with another gap and another ranking of the magnetic orders. In our tests, r²SCAN's volumes for metals with moments on plutonium ran from 6% too small to 10% too large.", "The moments on plutonium are the spins alone, without the orbital moment, which opposes the spin and is usually as large or larger. The real moments on plutonium, and their order, may be quite different, and in many such metals they vanish. With five 5f electrons plutonium's real moment is about 1 μB at most, and with six it is zero, so a larger spin here doesn't mean a larger real moment.", "DFT can miss strong correlation in the 5f bands of plutonium, so the real states at the Fermi level may be quite different.", "r²SCAN can give a metal moments that are too large, or that the real one lacks, and can choose the wrong order."], "caution": "Some of these results are doubtful; see the notes after them.", "structure": {"cell": {"a": 3.747, "b": 4.53, "c": 5.982}, "sites": [["Pu", "2a", 0, 0, 0], ["Ni", "2b", 0.5, 0, 0.3908], ["C", "4e", 0.5, 0.1518, 0.6996]], "relaxed_in": "r²SCAN", "starting_structure": "a calculated one from the Materials Project"}, "values": {"magnetic_order": "antiferromagnetic", "kind_of_order_is_decided_in_this_method": true, "net_moment_μB_per_formula_unit": 0.0, "site_moments_μB": {"Pu": [4.69, -4.69]}, "with_spin_orbit": {"sizes_of_spin_moments_μB": {"Pu": 4.44}}, "without_it_on_the_same_k_points": {"sizes_of_spin_moments_μB": {"Pu": 4.69}}, "list_of_orders": [{"order": "the ground state's order (spins opposed in all of the Pu–Pu pairs at 3.71 Å, none at 3.77 Å and none at 4.52 Å)", "energy_meV_per_magnetic_atom": -19.4}, {"order": "parallel spins", "energy_meV_per_magnetic_atom": 0}, {"order": "spins opposed in all of the Pu–Pu pairs at 3.71 Å, half at 3.77 Å and none at 4.52 Å", "energy_meV_per_magnetic_atom": 15.7}, {"order": "spins opposed in none of the Pu–Pu pairs at 3.71 Å, half at 3.77 Å and all at 4.52 Å", "energy_meV_per_magnetic_atom": 21}]}, "ground_state": {"method": "r²SCAN", "program": "dft", "energy_above_hull_meV_per_atom": 0}, "notes_on_the_results": {"notes": ["By their coarse meshes of k-points, the list's energies can be several meV off.", "Spins are opposed in 1/3 of the Pu–Pu pairs at 3.75 Å and in none at 4.53 Å. The spins form alternating (100) layers, 3.7 Å apart.", "This is the lowest state found from nine collinear starts. The list's distances and energies, per Pu, are from rougher runs with fewer k-points, on the structure relaxed from parallel spins. With the two compared states relaxed and with the full k-points, this state lies 19.5 meV per Pu below parallel spins. The list leaves out further states, from +25 up.", "Spin–orbit coupling takes the ground state's density of states at the Fermi level from 0.46 to 0.66 per eV per atom. So large a change may come from a sharp peak, and is then unreliable."]}}